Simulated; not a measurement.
{"series": "on AlN(10-10), with one NH₂ on each top Al and one H on each top N: first AlMe₃ monomer binds at N–H and loses Me as CH₄; and in this step HY replaces the grafted group's Me with Y, releasing CH₄", "what_changes": "the molecule HY", "about": "These values are gathered from the members' own records, and the series may have further members that aren't given here. A pair of members is compared in the methods that have both. The methods disagree on it if two put it in opposite orders, each by more than any stated margin, and it's otherwise too close to tell if one is within that margin. Signs are counted likewise. A percentage is null where the mean size is within the margin. Agreement between methods doesn't show that they're right.", "quantities": [{"quantity": "the largest rise on the whole way from the reactants to the products, any desorption included, in eV"}, {"quantity": "the adsorption energy, in eV", "methods_and_checks": ["Plane-wave PAW DFT on slabs in the DFT code, with no zero-point terms. A learned potential proposed the structures, r²SCAN+rVV10 converged them, and any other method is a single point on those. This sort of step missed our check against measurements. Against 4 measured apparent activation energies, of silanes with silica's OH and of water with Al–CH₃, with zero-point terms added, r²SCAN+rVV10 was off by 0.27 eV on average (31% of their mean size), and too low in 2. On the same structures the error was 0.26 eV (30%) in HSE06-D3(BJ), 0.28 eV (33%) in rev-vdW-DF2, 0.48 eV (56%) in RPBE. Of 5 differences over 0.3 eV between those cases, r²SCAN+rVV10 had the right sign in 3, and was off by 0.45 eV (55%) on average. One reference was measured in supercritical CO₂, and one is our slope through two measured rates. No barrier of a metal precursor, or on a nitride, was checked. As a rough test of energies, one molecule's ligand exchanges in r²SCAN+rVV10 released this share of a whole cycle's measured heat, which includes the film's condensation: 72% for Al₂O₃. RPBE has no dispersion term, so can put a state that dispersion binds, as it does a large adsorbed molecule, far too high. The methods' agreement is therefore also counted without it."], "members": [{"member": "NH₃", "note": "Its own record lists a doubt.", "r²SCAN+rVV10": -0.39, "HSE06-D3(BJ)": -0.38, "rev-vdW-DF2": -0.34, "RPBE": 0.02, "ωB97M-V": -0.38}, {"member": "N₂H₄", "note": "Its own record lists a doubt.", "r²SCAN+rVV10": -0.56, "HSE06-D3(BJ)": -0.52, "rev-vdW-DF2": -0.46, "RPBE": 0.17, "ωB97M-V": -0.52}], "agreement": {"margin": 0.03, "all methods but RPBE": {"on_each_member's_sign": {"agree": 2, "disagree": 0}, "on_each_pair's_order": {"agree": 1, "disagree": 0}}, "all methods": {"on_each_member's_sign": {"agree": 0, "disagree": 1, "too_close_to_tell": 1}, "on_each_pair's_order": {"agree": 0, "disagree": 1}}, "HSE06-D3(BJ) against r²SCAN+rVV10": {"on_each_member's_sign": {"agree": 2, "disagree": 0}, "on_each_pair's_order": {"agree": 1, "disagree": 0}, "mean_difference": 0.025, "mean_absolute_difference_as_percent_of_the_mean_size": 5.3, "mean_absolute_difference_in_changes_between_members_as_percent_of_their_mean_size": 17.6}, "rev-vdW-DF2 against r²SCAN+rVV10": {"on_each_member's_sign": {"agree": 2, "disagree": 0}, "on_each_pair's_order": {"agree": 1, "disagree": 0}, "mean_difference": 0.075, "mean_absolute_difference_as_percent_of_the_mean_size": 15.8, "mean_absolute_difference_in_changes_between_members_as_percent_of_their_mean_size": 29.4}, "ωB97M-V against r²SCAN+rVV10": {"on_each_member's_sign": {"agree": 2, "disagree": 0}, "on_each_pair's_order": {"agree": 1, "disagree": 0}, "mean_difference": 0.025, "mean_absolute_difference_as_percent_of_the_mean_size": 5.3, "mean_absolute_difference_in_changes_between_members_as_percent_of_their_mean_size": 17.6}, "RPBE against r²SCAN+rVV10": {"on_each_member's_sign": {"agree": 0, "disagree": 1, "too_close_to_tell": 1}, "on_each_pair's_order": {"agree": 0, "disagree": 1}, "mean_difference": 0.57, "mean_absolute_difference_as_percent_of_the_mean_size": 120.0, "mean_absolute_difference_in_changes_between_members_as_percent_of_their_mean_size": 188.2}}}, {"quantity": "the reaction energy, in eV", "methods_and_checks": ["Plane-wave PAW DFT on slabs in the DFT code, with no zero-point terms. A learned potential proposed the structures, r²SCAN+rVV10 converged them, and any other method is a single point on those. This sort of step missed our check against measurements. Against 4 measured apparent activation energies, of silanes with silica's OH and of water with Al–CH₃, with zero-point terms added, r²SCAN+rVV10 was off by 0.27 eV on average (31% of their mean size), and too low in 2. On the same structures the error was 0.26 eV (30%) in HSE06-D3(BJ), 0.28 eV (33%) in rev-vdW-DF2, 0.48 eV (56%) in RPBE. Of 5 differences over 0.3 eV between those cases, r²SCAN+rVV10 had the right sign in 3, and was off by 0.45 eV (55%) on average. One reference was measured in supercritical CO₂, and one is our slope through two measured rates. No barrier of a metal precursor, or on a nitride, was checked. As a rough test of energies, one molecule's ligand exchanges in r²SCAN+rVV10 released this share of a whole cycle's measured heat, which includes the film's condensation: 72% for Al₂O₃. RPBE has no dispersion term, so can put a state that dispersion binds, as it does a large adsorbed molecule, far too high. The methods' agreement is therefore also counted without it."], "members": [{"member": "NH₃", "note": "Its own record lists a doubt.", "r²SCAN+rVV10": -1.16, "HSE06-D3(BJ)": -1.1, "rev-vdW-DF2": -1.11, "RPBE": -1.06, "ωB97M-V": -1.1}, {"member": "N₂H₄", "note": "Its own record lists a doubt.", "r²SCAN+rVV10": -1.2, "HSE06-D3(BJ)": -1.11, "rev-vdW-DF2": -1.15, "RPBE": -0.96, "ωB97M-V": -1.14}], "agreement": {"margin": 0.03, "all methods but RPBE": {"on_each_member's_sign": {"agree": 2, "disagree": 0}, "on_each_pair's_order": {"agree": 0, "disagree": 0, "too_close_to_tell": 1}}, "all methods": {"on_each_member's_sign": {"agree": 2, "disagree": 0}, "on_each_pair's_order": {"agree": 0, "disagree": 1}}, "HSE06-D3(BJ) against r²SCAN+rVV10": {"on_each_member's_sign": {"agree": 2, "disagree": 0}, "on_each_pair's_order": {"agree": 0, "disagree": 0, "too_close_to_tell": 1}, "mean_difference": 0.075, "mean_absolute_difference_as_percent_of_the_mean_size": 6.4, "mean_absolute_difference_in_changes_between_members_as_percent_of_their_mean_size": 75.0}, "rev-vdW-DF2 against r²SCAN+rVV10": {"on_each_member's_sign": {"agree": 2, "disagree": 0}, "on_each_pair's_order": {"agree": 1, "disagree": 0}, "mean_difference": 0.05, "mean_absolute_difference_as_percent_of_the_mean_size": 4.2, "mean_absolute_difference_in_changes_between_members_as_percent_of_their_mean_size": 0.0}, "ωB97M-V against r²SCAN+rVV10": {"on_each_member's_sign": {"agree": 2, "disagree": 0}, "on_each_pair's_order": {"agree": 1, "disagree": 0}, "mean_difference": 0.06, "mean_absolute_difference_as_percent_of_the_mean_size": 5.1, "mean_absolute_difference_in_changes_between_members_as_percent_of_their_mean_size": 0.0}, "RPBE against r²SCAN+rVV10": {"on_each_member's_sign": {"agree": 2, "disagree": 0}, "on_each_pair's_order": {"agree": 0, "disagree": 1}, "mean_difference": 0.17, "mean_absolute_difference_as_percent_of_the_mean_size": 14.4, "mean_absolute_difference_in_changes_between_members_as_percent_of_their_mean_size": 350.0}}}]}